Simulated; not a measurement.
{"formula": "AuInTe2", "space_group": "Pbcn", "property": "refractive index and optical absorption", "method": {"name": "r²SCAN+rVV10 by independent particles, moved to HSE06's gap, without excitons, local fields, phonons or spin–orbit coupling", "program": "dft", "known_error": "In our tests on 54 crystals with direct gaps over 1.2 eV, it missed the refractive index measured below the gap by 3% on average, while Abbe numbers were about a quarter too high, and absorption near the edge was often only half the measured."}, "notes": ["Local fields would lower the index and the absorption most for light polarised perpendicular to its layers. In our tests on four layered semiconductors, that index less the one within the layers was 0.2 to 0.6 too high, so a large birefringence may be half the real one, and a small one many times too small or of the wrong sign. If p, d or f levels of Au and Te form a band edge, spin–orbit coupling mixes them, which can shrink the spread between polarisations.", "The onsets share the error of HSE06's gap. In our tests on 150 semiconductors to which it gave 1 to 4 eV, HSE06 missed the measured gap by 0.3 eV on average, and was up to about 1 eV too narrow in ionic ones.", "The remaining notes are on the crystal's structure and ground state.", "The gap in r²SCAN+rVV10 is typically 20 to 30% too narrow, by our tests.", "With spin–orbit coupling a gap in r²SCAN+rVV10 is usually too narrow, so it needn't be nearer the real one than the gap without."], "caution": "Some of these results are doubtful; see the notes after them.", "values": {"refractive_index_at_long_wavelengths": 3.14, "electronic_permittivity": 9.86, "refractive_index_at_589_nm": 3.83, "refractive_index_at_589_nm_by_polarisation": {"along a": 3.86, "along b": 3.85, "along c": 3.78}, "birefringence_at_long_wavelengths": 0.077, "birefringence_at_589_nm": 0.083, "abbe_number": null, "onset_of_direct_absorption_at_1_per_μm_eV": 1.86, "onset_above_band_gap_eV": 0.16, "onset_of_direct_absorption_at_10_per_μm_eV": 2.38, "direct_absorption_at_589_nm_per_μm": 5.2, "efficiency_of_an_ideal_solar_cell_0.5_μm_thick_by_direct_absorption_percent": 24.8}, "measured": ["Measured on AuInTe2 (chalcopyrite, I-42d): refractive index 3.3 (film, at 650 nm).", "Measured on AuInTe2 (amorphous): refractive index 3.8 (film, at 650 nm)."], "structure": {"cell": {"a": 6.305, "b": 12.98, "c": 6.225}, "sites": [["Au", "4c", 0, 0.0929, 0.25], ["In", "4c", 0, 0.7497, 0.25], ["Te", "8d", 0.2114, 0.3855, 0.041]], "relaxed_in": "r²SCAN+rVV10", "starting_structure": "a calculated one from the Open Quantum Materials Database"}, "ground_state": {"method": "r²SCAN+rVV10", "program": "dft", "energy_above_hull_meV_per_atom": 9, "magnetic_order": "none"}, "notes_on_the_results": {"notes": ["Every transition is moved up by 0.39 eV, which makes the least direct gap 1.71 eV, as in HSE06. That is also its band gap, to within 0.02 eV.", "The transition across r²SCAN+rVV10's least direct gap, at Γ, is allowed: its Kane energy 2|p|²/m is 1.05 eV, as a mean over polarisations (1.8 along a, 0.00 along b and 1.3 along c). That is summed over the 2 transitions within about 0.03 eV of the lowest.", "Some polarisation reaches 1 per μm at 1.77 eV, and at 1.97 eV all of them do, a spread of 0.20 eV. By axis, it is first reached at 1.77 eV along a, 1.86 eV along b and 1.97 eV along c.", "Up to 9 eV, the mean ε₂, smoothed by 0.1 eV, has a peak of 17 at 3.6 eV.", "Light of 589 nm lies above the direct gap, so the index there is the real part of a complex one, which we haven't tested and which can change fast with the wavelength. The mean index rises by 0.6705 from 656 to 486 nm, for an Abbe number of 4.2, which doesn't count, since the crystal absorbs at or near those wavelengths.", "Sunlight (AM1.5G) offers 22.4 mA/cm² above the band gap of 1.70 eV, of which a film 500 nm thick on a mirror, with no reflection at its front, absorbs 19.3. With only the radiative loss of a perfect absorber with that gap, a film's efficiency would be 24.8%.", "Spin–orbit coupling, which is left out, narrows the least direct gap by 0.16 eV, and may move the onsets by as much. The absorption at 589 nm could then be much stronger."]}, "run_times": {"this_property": ["HSE06 single point with band energies (16 atoms, 54 k-points, bands at 9 k-points): 43 s on 32 vCPUs (AMD EPYC).", "r²SCAN+rVV10 single point with independent-particle optics (16 atoms, 48 k-points, 24-point k-mesh for the optics, 217 bands, k·p interpolation between the k-points): 1.8 min on 4 vCPUs (AMD EPYC).", "r²SCAN+rVV10 single point with independent-particle optics (16 atoms, 48 k-points, 1 k-point for the optics, 26 empty bands): 49 s on 4 vCPUs (AMD EPYC).", "Together these used 33 vCPU-minutes."]}}